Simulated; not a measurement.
{"formula": "YMgInSe3", "space_group": "Cmcm", "property": "band gap", "method": {"name": "HSE06, without phonons or spin–orbit coupling, but for the values that name the coupling", "program": "dft", "known_error": "In our tests on 150 semiconductors to which it gave 1 to 4 eV, HSE06 missed the measured gap by 0.3 eV on average, and was up to about 1 eV too narrow in ionic ones."}, "notes": ["Coordinates of k are in the reciprocal axes of the conventional cell."], "values": {"band_gap_eV": 2.23, "gap_type": "indirect", "valence_top_at": "Γ", "conduction_bottom_at": "zone-boundary point k = (0.5, 0.5, 0.5)", "least_direct_gap_eV": 2.3, "least_direct_gap_at": "zone-boundary point k = (0, 1, 0)", "band_gap_with_spin_orbit_eV": 2.21}, "structure": {"cell": {"a": 4.174, "b": 14.069, "c": 11.097}, "sites": [["Y", "4a", 0, 0, 0], ["Mg", "4c", 0, 0.4522, 0.25], ["In", "4c", 0, 0.7398, 0.25], ["Se", "4c", 0, 0.063, 0.25], ["Se", "8f", 0, 0.3659, 0.0519]], "relaxed_in": "r²SCAN+rVV10", "starting_structure": "a calculated one from the Open Quantum Materials Database"}, "ground_state": {"method": "r²SCAN+rVV10", "program": "dft", "energy_above_hull_meV_per_atom": 111, "band_gap_eV": 1.88, "magnetic_order": "none"}, "notes_on_the_results": {"notes": ["The gap with spin–orbit coupling is HSE06's, less the 0.02 eV that the coupling takes from the gap in r²SCAN on this structure."]}, "run_times": {"this_property": ["HSE06 single point (12 atoms, 48 k-points): 23 s on 16 vCPUs (AMD EPYC).", "r²SCAN single point, 2 runs (12 atoms): 11 s (40 k-points) and 17 s (144 k-points) on 4 vCPUs (AMD EPYC).", "r²SCAN single point with band energies (12 atoms, 40 k-points, bands at 53 k-points): 8 s on 16 vCPUs (AMD EPYC).", "r²SCAN single point with band energies (12 atoms, 40 k-points, bands at 24 k-points): 14 s on 4 vCPUs (AMD EPYC).", "r²SCAN+SOC single point with band energies (12 atoms, 40 k-points, with a search for the band edges over many further k-points): 19 s on 16 vCPUs (AMD EPYC).", "Together these used 16 vCPU-minutes.", "Of these, the runs added for a study of the band edges with spin–orbit coupling (methods run: r²SCAN, r²SCAN+SOC) used 10 vCPU-minutes.", "A calculation may also rest on runs that weren't added for it."]}}